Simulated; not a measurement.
{"formula": "Hg2Cd2ZnSe5", "space_group": "I-4m2", "property": "shifts of the vibrations at Γ with pressure", "method": {"name": "harmonic modes at Γ, from force constants by displacements in r²SCAN+rVV10, in cells with 1% less and more volume, with the shape and atoms relaxed", "program": "The DFT code, with our own scripts for the modes and their slopes", "known_error": "In our tests on 14 insulators without moments, half of 62 measured slopes, all under 10 cm⁻¹ per GPa, were met within 0.4, and nine in ten within 1.1."}, "notes": ["A Grüneisen parameter is −d ln ν/d ln V, and a slope is that times the frequency over the bulk modulus, both at zero pressure and 0 K.", "Under 50 cm⁻¹ neither a Grüneisen parameter nor a slope counts as a value, since a small error in the forces can change them much.", "In our tests, two codes' Grüneisen parameters differed by up to 0.15 for lines above 170 cm⁻¹, and mostly by up to 0.4 for those from 90 to 150, and none under 90 was compared. For a line near 90 cm⁻¹ that pressure softens fast, they were −5.9 and −4.4.", "Polar modes are taken at their transverse frequencies.", "The values leave out spin–orbit coupling."], "caution": "Some of these results are doubtful; see the notes after them.", "values": {"highest_mode_slope_cm-1_per_GPa": 4.4, "highest_mode_gruneisen_parameter": 1.19, "least_gruneisen_parameter_of_modes_from_50_cm-1": -1.3, "modes": [{"frequency_cm-1": 9, "symmetry": "E", "allowed_in": "Raman and infrared", "gruneisen_parameter": null, "slope_cm-1_per_GPa": null, "kinetic_energy_and_motion": "Hg 83%"}, {"frequency_cm-1": 23, "symmetry": "E", "allowed_in": "Raman and infrared", "gruneisen_parameter": null, "slope_cm-1_per_GPa": null, "kinetic_energy_and_motion": "Hg 43%, Cd 26%, Se 26%"}, {"frequency_cm-1": 35, "symmetry": "E", "allowed_in": "Raman and infrared", "gruneisen_parameter": null, "slope_cm-1_per_GPa": null, "kinetic_energy_and_motion": "Cd 59%, Se 35%"}, {"frequency_cm-1": 55, "symmetry": "E", "allowed_in": "Raman and infrared", "gruneisen_parameter": -1.3, "slope_cm-1_per_GPa": -1.2, "kinetic_energy_and_motion": "Zn 38%, Se 36%, Cd 26%"}, {"frequency_cm-1": 68, "symmetry": "A1", "allowed_in": "Raman", "gruneisen_parameter": 1.5, "slope_cm-1_per_GPa": 1.8, "kinetic_energy_and_motion": "Hg 43%, Cd 29%, Se 28%"}, {"frequency_cm-1": 69, "symmetry": "B2", "allowed_in": "Raman and infrared", "gruneisen_parameter": 1.5, "slope_cm-1_per_GPa": 1.8, "kinetic_energy_and_motion": "Hg 39%, Se 34%"}, {"frequency_cm-1": 108, "symmetry": "A1", "allowed_in": "Raman", "gruneisen_parameter": 1.4, "slope_cm-1_per_GPa": 2.6, "kinetic_energy_and_motion": "Hg 50%, Cd 35%"}, {"frequency_cm-1": 135, "symmetry": "E", "allowed_in": "Raman and infrared", "gruneisen_parameter": 2.1, "slope_cm-1_per_GPa": 5.0, "kinetic_energy_and_motion": "Se 77%, Hg 20%"}, {"frequency_cm-1": 140, "symmetry": "B2", "allowed_in": "Raman and infrared", "gruneisen_parameter": 1.3, "slope_cm-1_per_GPa": 3.3, "kinetic_energy_and_motion": "Cd 34%, Se 33%, Zn 29%"}, {"frequency_cm-1": 156, "symmetry": "E", "allowed_in": "Raman and infrared", "gruneisen_parameter": 1.9, "slope_cm-1_per_GPa": 5.1, "kinetic_energy_and_motion": "Se 82%"}, {"frequency_cm-1": 156, "symmetry": "B2", "allowed_in": "Raman and infrared", "gruneisen_parameter": 2.0, "slope_cm-1_per_GPa": 5.6, "kinetic_energy_and_motion": "Se 69%"}, {"frequency_cm-1": 179, "symmetry": "E", "allowed_in": "Raman and infrared", "gruneisen_parameter": 1.79, "slope_cm-1_per_GPa": 5.7, "kinetic_energy_and_motion": "Se 63%, Cd 29%; stretches Cd–Se"}, {"frequency_cm-1": 180, "symmetry": "A1", "allowed_in": "Raman", "gruneisen_parameter": 1.42, "slope_cm-1_per_GPa": 4.5, "kinetic_energy_and_motion": "Se 95%"}, {"frequency_cm-1": 181, "symmetry": "E", "allowed_in": "Raman and infrared", "gruneisen_parameter": 1.73, "slope_cm-1_per_GPa": 5.5, "kinetic_energy_and_motion": "Se 70%, Cd 28%; stretches Cd–Se"}, {"frequency_cm-1": 184, "symmetry": "B2", "allowed_in": "Raman and infrared", "gruneisen_parameter": 1.5, "slope_cm-1_per_GPa": 4.9, "kinetic_energy_and_motion": "Se 79%, Cd 19%"}, {"frequency_cm-1": 195, "symmetry": "E", "allowed_in": "Raman and infrared", "gruneisen_parameter": 2.36, "slope_cm-1_per_GPa": 8.2, "kinetic_energy_and_motion": "Se 60%, Zn 38%; stretches Zn–Se"}, {"frequency_cm-1": 201, "symmetry": "A1", "allowed_in": "Raman", "gruneisen_parameter": 1.32, "slope_cm-1_per_GPa": 4.7, "kinetic_energy_and_motion": "Se 63%, Cd 35%; stretches Cd–Se"}, {"frequency_cm-1": 207, "symmetry": "B2", "allowed_in": "Raman and infrared", "gruneisen_parameter": 1.19, "slope_cm-1_per_GPa": 4.4, "kinetic_energy_and_motion": "Zn 49%, Se 48%; stretches Zn–Se"}], "bulk_modulus_GPa": 56, "percent_change_of_axes_for_1_percent_of_volume": {"a": 0.36, "c": 0.28}}, "structure": {"cell": {"a": 4.239, "c": 30.427}, "sites": [["Hg", "4e", 0, 0, 0.1977], ["Cd", "4e", 0, 0, 0.406], ["Zn", "2a", 0, 0, 0], ["Se", "2c", 0, 0.5, 0.25], ["Se", "4f", 0, 0.5, 0.0424], ["Se", "4f", 0, 0.5, 0.6452]], "relaxed_in": "r²SCAN+rVV10", "starting_structure": "a calculated one, made by putting other elements into a structure from the Materials Project or the Crystallography Open Database and relaxing it with the learned potential PET-OMat"}, "ground_state": {"method": "r²SCAN+rVV10", "program": "dft", "energy_above_hull_meV_per_atom": 23, "magnetic_order": "none"}, "notes_on_the_results": {"notes": ["The lowest frequency is too near zero to tell whether the crystal would distort, since for such a vibration a real one under 20 cm⁻¹ can't be told from an imaginary one.", "Its harmonic spectrum, by frozen waves, leaves it unsettled whether any mode is imaginary.", "The remaining notes are on the crystal's structure and ground state.", "In r²SCAN+rVV10, a gap as narrow as this crystal's is often half the real one, or less."]}, "run_times": {"this_property": ["r²SCAN+rVV10 relaxation in a fixed cell, 5 runs (10 atoms, 243 k-points): from 9 s to 22 s (both of those: 1 step) on 16 vCPUs, summing to 78 s.", "r²SCAN+rVV10 finite-difference Γ-point phonons with their ground state, 4 runs (10 atoms): from 1.8 min (243 k-points) to 14 min (675 k-points) on 16 vCPUs, summing to 35 min.", "Together these used 9.6 vCPU-hours."]}}